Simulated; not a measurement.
{"formula": "YScO2Se", "space_group": "P2_1/m", "property": "point defect", "of": {"defect": "interstitial H"}, "method": {"name": "HSE06 supercell at one k-point, with the atoms held where r²SCAN left them after a search in PBEsol, and corrected for its size", "program": "VASP 6.6.1, with our DFT code for the band gap and the permittivities, and pydefect 0.10.1 for the correction", "known_error": "Hydrogen's levels were 0.09 eV from measured ones on average in eight semiconductors, though in wide gaps it came out deep where a shallow state is also seen."}, "notes": ["Charges from +1 to −1 were calculated, in a supercell of 60 atoms whose images lie 10.1 Å apart. There, at one mean-value k-point, away from Γ, VASP relaxed 13 defect structures with PBEsol, and then, with r²SCAN, the best at each charge that the defect held. A relaxation stops, often at its first step in the second functional, once it is predicted to gain under 4 meV more in the first or 8 meV in the second, and that gain is counted. One that runs out of steps may have up to 50 meV left. The size correction (after Kumagai and Oba) uses a static permittivity of 11 to 21 by axis.", "Only its likeliest places were calculated, so a lower one may have been missed. Only the nearest neighbours are listed, so longer bonds may be left out.", "The remaining notes are on the crystal's structure and ground state.", "The gap in r²SCAN is typically 20 to 30% too narrow, by our tests."], "caution": "Some of these results are doubtful; see the notes after them.", "values": {"host_band_gap_eV": 3.25, "stable_charges": [1, -1], "transition_levels": [{"charges": "+1/-1", "above_valence_band_eV": 1.78, "below_conduction_band_eV": 1.47}]}, "structure": {"cell": {"a": 6.378, "b": 3.935, "c": 7.322, "beta": 110.66}, "sites": [["Y", "2e", 0.1879, 0.25, 0.4343], ["Sc", "2e", 0.1562, 0.25, 0.9269], ["O", "2e", 0.9691, 0.25, 0.1038], ["O", "2e", 0.9861, 0.25, 0.6333], ["Se", "2e", 0.5328, 0.25, 0.2551]], "relaxed_in": "r²SCAN", "starting_structure": "a calculated one from the Alexandria database"}, "ground_state": {"method": "r²SCAN", "program": "our DFT code", "energy_above_hull_meV_per_atom": 5, "magnetic_order": "none"}, "notes_on_the_results": {"notes": ["VASP then ran HSE06 on three of the defect's structures and on the perfect cell, with the atoms held. Those are the states that were stable in r²SCAN or might become so, and the hybrid hasn't tested any other charge. The valence-band top is the perfect cell's highest level, moved by r²SCAN's step from its k-point to the true top, and the gap of 3.2 eV is HSE06's by our DFT code.", "As the Fermi level rises through the gap, the defect's charge goes from +1 to −1. (+1/−1) lies 1.78 eV above the valence-band top and 1.47 eV below the conduction-band bottom. It takes more than one electron at once (negative U), and there the charge 0 lies 0.84 eV higher.", "Counting from the valence-band top, the study from r²SCAN's energies, in the same gap, has (+1/−1) at 1.67 eV.", "At a charge of +1, it has 1 O at 1.02 Å. At a charge of −1, it has 3 Y at 2.22 to 2.32 Å, 1 O at 2.51 Å and 1 Se at 2.71 Å.", "HSE06 often makes so wide a gap too narrow, by a few tenths of an eV or, in the widest, by over 2 eV, so levels may lie further from one edge or both than is given, and one just inside the true gap may be missed."]}, "run_times": {"this_property": ["Our DFT code, r²SCAN single point (10 atoms, 54 k-points): 9 s on 4 vCPUs (AMD EPYC).", "Our DFT code, HSE06 single point with band energies (10 atoms, 54 k-points, bands at 3 k-points): 46 s on 16 vCPUs (AMD EPYC).", "Our DFT code, r²SCAN single point with band energies (10 atoms, 120 k-points, bands at 4 k-points): 12 s on 4 vCPUs (AMD EPYC).", "Our DFT code, r²SCAN DFPT Γ-point phonons, permittivity and Born charges with their ground state (10 atoms, 54 k-points, further k-points of its own for the field's response): 26 s on 16 vCPUs (AMD EPYC).", "pydefect, finite-size charge corrections, 15 runs: 1 to 3 s each on 4 vCPUs (AMD EPYC), summing to 31 s.", "Its runs, timed or not, include those on the perfect crystal, and the semilocal search for the defect's structures."]}}